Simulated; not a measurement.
{"formula": "TiFe4Si2", "space_group": "P4_2/mnm", "property": "Bader charges", "method": {"name": "r²SCAN, with Bader's analysis of the density", "program": "our DFT code", "known_error": "In our tests on over 100 crystals, our DFT code's and VASP's mean charges of an element differed by 0.01 e in the median, and by about 0.3 e at most, in perchlorates, where our DFT code's match a calculation with all the electrons."}, "notes": ["A Bader charge is not an oxidation state: in a salt it's usually smaller, and in an alloy it also counts how the atoms share the space.", "Our own script averages the atoms' charges, and gives any maximum of the density on a bond between two like atoms of a non-metal or metalloid to those atoms.", "Electrons between the atoms, as in an electride, count as an atom's unless the density has a maximum there.", "The remaining notes are on the crystal's structure and ground state.", "r²SCAN puts the magnetic metals Cr, Fe and Co too low in energy beside many of their compounds, so one that has been made can seem unstable, most of all where that element is among its competing phases.", "r²SCAN can give a metal moments that are too large, or that the real one lacks, and can choose the wrong order."], "values": {"mean_charges_e": {"Ti": 1.43, "Fe": -0.06, "Si": -0.6}, "mean_basin_volumes_Å3": {"Ti": 10.8, "Fe": 11.7, "Si": 15.6}}, "structure": {"cell": {"a": 6.749, "c": 3.893}, "sites": [["Ti", "2a", 0, 0, 0], ["Fe", "8i", 0.14, 0.6067, 0], ["Si", "4f", 0.2882, 0.2882, 0]], "relaxed_in": "r²SCAN", "starting_structure": "a guess, made by putting other elements into a structure that a learned potential had relaxed, and scaling its cell"}, "ground_state": {"method": "r²SCAN", "program": "our DFT code", "energy_above_hull_meV_per_atom": 121, "magnetic_order": "ferromagnetic"}, "run_times": {"this_property": ["Our DFT code, r²SCAN single point with Bader charges (14 atoms, 512 k-points, spin-polarised): 28 s on 16 vCPUs (AMD EPYC)."]}}